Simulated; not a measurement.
{"formula": "Y2ZnTiO6", "space_group": "P2_1/c", "property": "spin–orbit splittings at the band edges", "method": {"name": "r²SCAN with spin–orbit coupling", "program": "dft", "known_error": "In our tests on 11 semiconductors with no atom heavier than tellurium, r²SCAN's split-off energies were typically 5% under the measured ones (in Carrier and Wei, arXiv:cond-mat/0403409), while its gaps are usually too narrow, and its spin splittings have had only one test against measurement (Sakano et al., arXiv:1205.3005)."}, "notes": ["The bands, and so the gap, were made self-consistent with spin–orbit coupling, with no atom moved.", "The crystal has an inversion, which with time reversal keeps every level twofold, so no band's spins are split.", "Coordinates of k are in the reciprocal axes of the conventional cell.", "The remaining notes are on the crystal's structure and ground state.", "In a wide-gap oxide of Ti, V, Nb, Ta, Mo or W, the gap in r²SCAN is typically 0 to 15% below the measured edge of absorption, by our tests."], "structure": {"cell": {"a": 5.293, "b": 5.632, "c": 9.241, "beta": 124.3}, "sites": [["Y", "4e", 0.2281, 0.0705, 0.7477], ["Zn", "2a", 0, 0, 0], ["Ti", "2d", 0.5, 0, 0.5], ["O", "4e", 0.1444, 0.1843, 0.4441], ["O", "4e", 0.256, 0.7053, 0.4364], ["O", "4e", 0.3753, 0.0446, 0.258]], "relaxed_in": "r²SCAN", "starting_structure": "a calculated one from the Open Quantum Materials Database"}, "values": {"r²SCAN_gap_without_the_coupling_eV": 3.49, "r²SCAN_gap_with_the_coupling_eV": 3.48, "valence_top_at": "near k = (0.46, 0, −0.42)", "conduction_bottom_at": "zone-boundary point k = (0.5, 0, 0)", "valence_spin_splitting_meV": 0, "valence_spin_splitting_coefficient_α_eV_Å": 0, "conduction_spin_splitting_meV": 0, "conduction_spin_splitting_coefficient_α_eV_Å": 0}, "ground_state": {"method": "r²SCAN", "program": "dft", "energy_above_hull_meV_per_atom": 24, "magnetic_order": "none"}, "notes_on_the_results": {"notes": ["Without the coupling, neither edge is a threefold level that lies clear of the other bands, so no split-off energy is given."]}, "run_times": {"this_property": ["r²SCAN+SOC single point with band energies (20 atoms, 48 k-points, with a search for the band edges over many further k-points): 20 s on 16 vCPUs (AMD EPYC)."]}}